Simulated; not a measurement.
{"formula": "Y2SnS4", "space_group": "Fd-3m", "property": "electric field gradients and quadrupole couplings", "method": {"name": "r²SCAN+rVV10", "program": "dft", "known_error": "In our tests on 74 crystals, 83 quadrupole couplings of various elements lay typically 10% from the measured ones, and within 25% four times in five, though small ones can be far off."}, "notes": ["The gradients are for atoms at rest. Vzz is the tensor's principal value of largest size. A coupling is the size of eQVzz/h, for the isotope's tabulated quadrupole moment Q (Stone, IAEA, INDC(NDS)-0833, 2021).", "Spin–orbit coupling is left out, which can move the gradients at and beside Sn. In our tests it moved some heavy elements' by next to nothing, and Bi's in Bi₂Se₃ by over half.", "The remaining notes are on the crystal's structure and ground state.", "The gap in r²SCAN+rVV10 is typically 20 to 30% too narrow, by our tests."], "values": {"sites": {"Y": {"Vzz_1e21_V_per_m2": -3.05, "asymmetry": 0.0}, "Sn": {"Vzz_1e21_V_per_m2": 0.0}, "S": {"Vzz_1e21_V_per_m2": 4.15, "asymmetry": 0.0, "Vzz_axis": "along ⟨111⟩ (towards a neighbouring Sn)", "isotope": "33S", "quadrupole_coupling_size_MHz": 6.96, "highest_NQR_line_MHz": 3.48}}}, "structure": {"origin_choice": 2, "cell": {"a": 11.499}, "sites": [["Y", "16c", 0, 0, 0], ["Sn", "8b", 0.375, 0.375, 0.375], ["S", "32e", 0.2379, 0.2379, 0.2379]], "relaxed_in": "r²SCAN+rVV10", "starting_structure": "a calculated one from the Alexandria database"}, "ground_state": {"method": "r²SCAN+rVV10", "program": "dft", "energy_above_hull_meV_per_atom": 93, "magnetic_order": "none"}, "notes_on_the_results": {"notes": ["Among the atoms of S, Vzz lies along 4 different directions.", "By Löwdin's projections, S's p orbital along the axis of Vzz holds 1.50 electrons, and the two across it 1.65 each on average. These counts move charge from anions to cations, so they compare only between sites with like neighbours, and to about 0.03 electron. In our tests an imbalance of under 0.2 electron followed the gradient poorly."]}, "run_times": {"this_property": ["r²SCAN+rVV10 single point with electric field gradients (14 atoms, 5×5×5 k-mesh): 16 s on 4 vCPUs (AMD EPYC).", "r²SCAN+rVV10 single point (14 atoms, 5×5×5 k-mesh): 17 s on 4 vCPUs (AMD EPYC).", "Together these used 2.2 vCPU-minutes."]}}